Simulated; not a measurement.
{"formula": "RbLiRuO4", "space_group": "P6_3", "property": "band gap", "method": {"name": "HSE06, without phonons or spin–orbit coupling", "program": "dft", "known_error": "In our one test on a magnet of a 4d or 5d metal HSE06's gap was about 2 eV wider than the measured one, and in 44 magnetic insulators of 3d metals it missed by 0.7 eV on average."}, "notes": ["Excitations within a partly filled d shell can absorb light far below this gap.", "An atomic sphere holds only a third to three quarters of a 4d or 5d ion's spin.", "The remaining notes are on the crystal's structure and ground state.", "r²SCAN can choose the wrong magnetic order, or give one to a crystal that really has none."], "caution": "The crystal's structure or ground state is in some doubt; see the notes after the results.", "structure": {"cell": {"a": 5.476, "c": 9.474}, "sites": [["Rb", "2a", 0, 0, 0], ["Li", "2b", "1/3", "2/3", 0.1809], ["Ru", "2b", "1/3", "2/3", 0.7915], ["O", "2b", "1/3", "2/3", 0.9787], ["O", "6c", 0.0211, 0.363, 0.7358]], "relaxed_in": "r²SCAN", "starting_structure": "a calculated one from the Open Quantum Materials Database"}, "values": {"band_gap_eV": 2.67, "gap_type": "direct", "valence_top_at": "L", "conduction_bottom_at": "L", "least_direct_gap_eV": 2.67, "sizes_of_the_largest_moments_within_atomic_spheres_μB": {"Ru": 0.83, "O": 0.19}}, "ground_state": {"method": "r²SCAN", "program": "dft", "energy_above_hull_meV_per_atom": 54, "band_gap_eV": 1.35, "magnetic_order": "antiferromagnetic"}, "notes_on_the_results": {"notes": ["The remaining notes are on the crystal's structure and ground state.", "The ground state leaves out spin–orbit coupling, which is strong on Ru, and can change or remove the moments, and with them the order and any gap."]}, "run_times": {"this_property": ["HSE06 single point with band energies (14 atoms, 48 k-points, bands at 2 k-points, spin-polarised): 79 s on 16 vCPUs (Intel Xeon)."]}}